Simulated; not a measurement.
{"formula": "Sr12Sn4N3", "space_group": "P4/mmm", "property": "Mössbauer parameters", "of": {"nucleus": "119Sn"}, "method": {"name": "r²SCAN", "program": "dft", "known_error": "In our tests its isomer shifts missed 27 measured ones by 0.12 mm/s on average, and its splittings were typically a quarter off, and too large for tin(II)."}, "notes": ["The parameters are for atoms at rest. Velocities are for the γ ray of 23.87 keV. The splitting has the sign of eQVzz, for the excited level's tabulated quadrupole moment Q of −132 mb (Stone, IAEA, INDC(NDS)-0833, 2021). A site's number counts its element's sites in the structure's order.", "The hyperfine field rests on the calculated magnetic order, leaves out its orbital and dipolar parts, and isn't given as a value. At Sb in Pd₂MnSb it was 15% too large (Phys. Rev. C 13, OSTI 7362589).", "The isomer shift is against CaSnO₃ or SnO₂, from the density at the nucleus by a straight line that is fitted to the measured shifts of 27 sites. How well it ranks similar crystals hasn't been tested.", "Spin–orbit coupling is left out, which can move the gradients at and beside Sn. In our tests it moved some heavy elements' by next to nothing, and Bi's in Bi₂Se₃ by over half.", "The gradients are those of the magnetic state, whose order, uneven filling of the orbitals or slight distortion can give a site a gradient or an asymmetry that the structure's symmetry forbids.", "The remaining notes are on the crystal's structure and ground state.", "r²SCAN can give a metal moments that are too large, or that the real one lacks, and can choose the wrong order."], "caution": "The crystal's structure or ground state is in some doubt; see the notes after the results.", "structure": {"cell": {"a": 5.246, "c": 21.16}, "sites": [["Sr", "2e", 0, 0.5, 0.5], ["Sr", "2f", 0, 0.5, 0], ["Sr", "2g", 0, 0, 0.1225], ["Sr", "2g", 0, 0, 0.3629], ["Sr", "4i", 0, 0.5, 0.2454], ["Sn", "2h", 0.5, 0.5, 0.1246], ["Sn", "2h", 0.5, 0.5, 0.3832], ["N", "1a", 0, 0, 0], ["N", "2g", 0, 0, 0.2497]], "relaxed_in": "r²SCAN", "starting_structure": "a calculated one from the Materials Project"}, "values": {"sites": {"Sn1": {"isomer_shift_mm_per_s": 1.89, "quadrupole_splitting_mm_per_s": 0.37, "Vzz_1e21_V_per_m2": -4.48, "asymmetry": 0, "Vzz_axis": "along c", "contact_hyperfine_field_T": null}, "Sn2": {"isomer_shift_mm_per_s": 1.86, "quadrupole_splitting_mm_per_s": -0.11, "Vzz_1e21_V_per_m2": 1.28, "asymmetry": 0, "Vzz_axis": "along c", "contact_hyperfine_field_T": null}}, "mean_isomer_shift_mm_per_s": 1.88}, "ground_state": {"method": "r²SCAN", "program": "dft", "energy_above_hull_meV_per_atom": 38, "magnetic_order": "ferromagnetic", "kind_of_order_is_decided_in_this_method": false}, "notes_on_the_results": {"notes": ["At Sn1 the calculation gives a contact hyperfine field of −0.7 T, counted as positive along the crystal's net spin moment.", "At Sn2, a coarser mesh of k-points changes the quadrupole splitting by 0.02 mm/s.", "At Sn2 the calculation gives a contact hyperfine field of −1.1 T, counted as positive along the crystal's net spin moment.", "By Löwdin's projections, Sn1's valence shell holds 1.34 s and 3.16 p electrons, of which the p orbital along the axis of Vzz holds 1.09 electrons, and the two across it 1.03 each on average; Sn2's valence shell holds 1.35 s and 3.21 p electrons, of which the p orbital along the axis of Vzz holds 1.06 electrons, and the two across it 1.08 each on average. These counts move charge from anions to cations, so they compare only between sites with like neighbours, and to about 0.03 electron. In our tests an imbalance of under 0.2 electron followed the gradient poorly. In a few test crystals an s electron was worth about +3.6 mm/s of shift, and a p electron −0.4.", "The remaining notes are on the crystal's structure and ground state.", "The magnetic order is undecided, since the lowest states are too close to rank with confidence."]}, "run_times": {"this_property": ["r²SCAN single point with electric field gradients, 2 runs (19 atoms, spin-polarised): 59 s (196 k-points) and 1.8 min (324 k-points) on 16 vCPUs (AMD EPYC).", "r²SCAN single point (19 atoms, 196 k-points, spin-polarised): 61 s on 16 vCPUs (AMD EPYC).", "Together these used 61 vCPU-minutes."]}}